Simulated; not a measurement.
{"material": "amorphous SiO₂/largely crystalline HfO₂ with an oxide layer of 75% Cs and 25% Ga", "family": "dipole layers between amorphous silica and largely crystalline hafnia", "design": {"dopant": "Ga", "codopant": "Cs", "share": 75}, "added_cations_1e14_per_cm2": {"Cs": 5.44, "Ga": 1.81}, "method": "Learned potentials made this structure. NEP89 quenched the two films, and PET-MAD relaxed them, and then, with every mass set to 25 u, melted the middle of the stack at 5000 K, held it at 3200 K for 4.5 ps, cooled it to 1400 K in 9 ps and then to 100 K, and relaxed it. r²SCAN at 500 eV (PAW, Γ point, dipole correction) then relaxed it for up to 12 steps, towards 0.12 eV/Å. Atoms tagged 0 stayed where the potentials put them, and those tagged 2 moved as one body. The undoped stacks' and crystalline oxides' values were calculated beforehand in the DFT code, with the same PAW files. A threshold shift is the vacuum step of a blank, which is the same stack with a layer of HfO₂, less this stack's.", "check_against_measurements": "This method missed its check: for six elements, differences between mean shifts were 0.32 V off, where 0.25 was allowed and predicting no change gives 0.44. That supports a large change's direction, and not its size. The other quantities are unchecked. No measured shift was compared for Cs. No measured shift was compared for Ga.", "limits": "There is no silicon channel, gate metal or fixed charge, and the layer was put at the interface by hand. The potentials have no explicit long-range electrostatics. PET-MAD's energies favour large dipoles more than r²SCAN's do, so it probably exaggerates differences between layers. The slab's free faces can set its gap. The melt's height is fixed by an assumed volume for each oxide, which the added thickness mostly repeats.", "note": "This is one small glass. Its step scatters from glass to glass by 0.6 to 1.2 V, depending on the layer, so only the mean of many is a prediction. A state's shares are as the DFT code divides it among the atoms, and another division would give other shares.", "zero_of_the_shifts": "The blank only adds HfO₂ to HfO₂, which should shift nothing, yet its vacuum step lies 0.26 ± 0.05 V from that of the stack with no layer, for an unknown cause. So the zero of these shifts is unsure by about that much, and those from the blank were mostly more negative than the measured ones.", "threshold_shift_of_all_cells_V": {"mean": -1.679, "standard_error": 0.126, "cells": 123, "mean_from_the_stack_with_no_layer": -1.419}, "r2SCAN": {"vacuum_step_hafnia_less_silica_eV": -0.05, "slab_gap_eV": 3.679, "highest_filled_state_shares": {"O": 0.93, "Si": 0.0, "Hf": 0.05, "Cs": 0.02, "Ga": 0.0}, "lowest_empty_state_shares": {"O": 0.66, "Si": 0.28, "Hf": 0.01, "Cs": 0.05, "Ga": 0.0}, "threshold_shift_V": -1.727, "largest_force_left_eV_per_angstrom": 0.036, "dopants": {"Cs": {"effective_coordination_number": 6.52, "oxygen_bond_angstrom": 3.159, "share_of_its_oxygens_on_Si": 0.62, "share_of_its_oxygens_on_Hf": 0.5}, "Ga": {"effective_coordination_number": 3.97, "oxygen_bond_angstrom": 1.848, "share_of_its_oxygens_on_Si": 0.5, "share_of_its_oxygens_on_Hf": 0.5}}, "Si_O_Si_bridges": 43, "oxygens_on_one_Si": 10, "O_O_bonds": 0}, "structure_from_the_learned_potentials": {"cell_angstrom": [10.5, 10.5, 31.0], "elements": "O O Si O Si Si Si O O O O Si O O O O O O O Si O Si O Si O Si Si O O Si O Si O O O O O Si O O Si O Si Si O O Si O O O O Si Si O O O Si O Si O O O O O O O O Si O Si Si O O O O O Hf O O Hf Hf Hf O O Hf O O O O O Hf O O Hf Hf Hf Hf O O O O O Hf O Hf O O O Hf O O O O O O O Hf Hf Hf Hf Hf O Hf Hf O O O O O O Hf O O Hf O O O Hf O O Hf O O O Cs O Cs Cs Cs Cs O Ga Cs Ga O O O O", "tags": "10101110010010010110101010010010010000111011101000000100111001110110001011212111111121122221121212111121122121122222111111212111111121111221111111111111111111", "positions_angstrom": [[3.957, 8.438, 14.039], [4.858, 1.587, 7.957], [4.89, 6.719, 9.837], [4.294, 5.002, 7.036], [1.71, 2.756, 10.837], [0.818, 1.25, 13.452], [5.934, 7.33, 16.9], [9.667, 4.363, 6.44], [8.791, 8.791, 8.583], [1.582, 2.086, 12.282], [9.619, 6.216, 8.103], [8.195, 3.984, 7.061], [4.11, 5.724, 10.815], [8.882, 0.385, 5.489], [7.023, 5.058, 6.705], [0.349, 2.857, 9.893], [2.601, 3.229, 6.224], [5.986, 6.979, 15.307], [8.529, 2.598, 11.074], [2.325, 1.642, 6.325], [1.229, 7.802, 14.702], [7.65, 1.052, 6.334], [2.997, 4.468, 16.613], [9.894, 7.629, 8.84], [5.694, 7.847, 10.681], [5.708, 5.776, 7.292], [1.197, 8.036, 6.564], [10.204, 6.609, 12.876], [0.794, 8.129, 8.161], [0.125, 5.529, 7.01], [7.926, 6.808, 11.657], [8.999, 10.402, 8.589], [2.305, 1.253, 7.928], [6.087, 0.926, 15.946], [0.942, 1.291, 5.582], [7.701, 0.554, 7.886], [5.988, 5.991, 8.88], [3.509, 1.893, 8.835], [7.404, 0.413, 12.11], [5.528, 6.423, 12.885], [3.111, 5.184, 12.017], [0.524, 9.231, 5.711], [6.514, 7.435, 12.015], [5.31, 7.637, 14.011], [1.102, 5.15, 14.545], [8.339, 3.732, 8.658], [1.12, 6.518, 13.736], [3.242, 3.494, 8.844], [4.696, 9.592, 7.401], [5.389, 7.23, 6.631], [7.774, 2.646, 6.282], [4.857, 0.524, 6.699], [4.173, 8.086, 7.308], [9.533, 4.958, 10.766], [3.883, 7.493, 8.802], [3.593, 0.827, 5.716], [9.314, 3.53, 10.032], [8.15, 4.052, 18.898], [9.475, 6.396, 11.475], [1.544, 5.079, 7.67], [6.196, 0.616, 5.801], [6.456, 8.564, 13.194], [2.108, 4.282, 11.11], [10.144, 7.448, 10.417], [0.556, 6.672, 5.943], [9.287, 0.324, 10.12], [2.29, 6.493, 12.555], [10.387, 0.167, 6.069], [2.803, 8.039, 6.448], [2.924, 4.26, 7.439], [8.708, 1.016, 11.539], [10.269, 0.291, 7.679], [4.94, 2.709, 22.201], [8.414, 1.027, 22.695], [6.016, 4.492, 23.688], [0.586, 7.907, 21.43], [1.742, 6.238, 24.664], [5.002, 6.238, 22.22], [4.716, 10.125, 18.637], [1.608, 6.212, 20.829], [2.431, 3.606, 14.913], [4.461, 0.939, 16.827], [3.573, 4.286, 13.289], [8.411, 7.965, 22.686], [9.427, 0.989, 24.442], [7.606, 6.205, 20.933], [10.113, 10.085, 20.582], [6.015, 0.991, 23.695], [8.213, 2.739, 24.789], [3.071, 7.99, 24.626], [6.904, 6.244, 23.069], [6.812, 6.199, 17.655], [3.045, 4.454, 20.89], [1.742, 9.735, 24.668], [4.024, 7.991, 22.779], [6.905, 2.74, 23.07], [1.629, 2.866, 20.855], [8.211, 6.234, 24.785], [10.026, 6.204, 19.977], [2.504, 6.226, 19.015], [1.886, 9.293, 18.986], [2.52, 6.252, 22.779], [9.428, 4.49, 24.429], [5.603, 7.891, 19.662], [6.538, 2.996, 19.195], [3.067, 0.988, 24.615], [10.49, 2.732, 23.726], [7.428, 9.759, 21.058], [6.905, 9.742, 23.073], [8.445, 4.483, 22.653], [2.508, 0.989, 21.048], [8.21, 9.736, 24.795], [10.489, 6.237, 23.729], [10.489, 9.735, 23.738], [6.014, 7.991, 23.696], [0.702, 4.485, 25.502], [4.001, 4.49, 22.758], [3.931, 0.986, 22.762], [6.688, 9.516, 18.969], [9.125, 4.477, 20.668], [3.453, 4.404, 18.528], [5.388, 4.693, 19.504], [9.427, 7.99, 24.438], [9.149, 7.965, 20.716], [3.069, 4.491, 24.614], [3.095, 9.887, 16.419], [8.455, 8.487, 18.98], [2.507, 9.683, 22.834], [7.442, 1.038, 19.029], [1.628, 10.384, 13.745], [3.653, 8.363, 18.805], [4.942, 9.772, 22.247], [0.701, 0.99, 25.511], [8.688, 0.972, 20.68], [10.065, 2.464, 20.435], [2.037, 3.087, 18.938], [0.555, 4.532, 21.424], [1.74, 2.737, 24.662], [0.7, 7.984, 25.51], [6.586, 8.792, 17.089], [1.598, 9.618, 20.89], [3.124, 8.05, 20.871], [7.365, 2.753, 21.055], [2.501, 2.786, 22.823], [8.3, 9.981, 14.903], [0.82, 2.255, 14.72], [6.234, 3.887, 15.036], [10.119, 6.331, 17.053], [0.592, 0.92, 17.459], [2.043, 9.192, 10.968], [3.588, 2.08, 15.414], [6.414, 6.23, 19.475], [4.833, 0.839, 12.908], [2.468, 9.165, 14.896], [2.966, 1.663, 10.347], [4.855, 2.633, 18.086], [9.9, 0.899, 12.705], [4.37, 7.247, 17.311]]}, "structure_after_r2SCAN": {"cell_angstrom": [10.5, 10.5, 31.0], "elements": "O O Si O Si Si Si O O O O Si O O O O O O O Si O Si O Si O Si Si O O Si O Si O O O O O Si O O Si O Si Si O O Si O O O O Si Si O O O Si O Si O O O O O O O O Si O Si Si O O O O O Hf O O Hf Hf Hf O O Hf O O O O O Hf O O Hf Hf Hf Hf O O O O O Hf O Hf O O O Hf O O O O O O O Hf Hf Hf Hf Hf O Hf Hf O O O O O O Hf O O Hf O O O Hf O O Hf O O O Cs O Cs Cs Cs Cs O Ga Cs Ga O O O O", "tags": "10101110010010010110101010010010010000111011101000000100111001110110001011212111111121122221121212111121122121122222111111212111111121111221111111111111111111", "positions_angstrom": [[3.809, 8.479, 13.948], [4.858, 1.587, 7.957], [4.864, 6.696, 9.843], [4.294, 5.002, 7.036], [1.643, 2.711, 10.815], [0.652, 1.197, 13.418], [5.568, 7.285, 16.896], [9.667, 4.363, 6.44], [8.791, 8.791, 8.583], [1.423, 1.983, 12.212], [9.619, 6.216, 8.103], [8.195, 3.984, 7.061], [4.039, 5.706, 10.797], [8.882, 0.385, 5.489], [7.023, 5.058, 6.705], [0.3, 2.861, 9.853], [2.601, 3.229, 6.224], [5.686, 6.923, 15.304], [8.465, 2.562, 11.045], [2.325, 1.642, 6.325], [1.119, 7.722, 14.701], [7.65, 1.052, 6.334], [2.708, 4.379, 16.636], [9.894, 7.629, 8.84], [5.63, 7.854, 10.682], [5.708, 5.776, 7.292], [1.197, 8.036, 6.564], [10.076, 6.608, 12.878], [0.794, 8.129, 8.161], [0.125, 5.529, 7.01], [7.834, 6.823, 11.64], [8.999, 10.402, 8.589], [2.305, 1.253, 7.928], [5.856, 0.882, 15.993], [0.942, 1.291, 5.582], [7.701, 0.554, 7.886], [5.988, 5.991, 8.88], [3.509, 1.893, 8.835], [7.256, 0.33, 11.916], [5.407, 6.434, 12.854], [3.034, 5.157, 12.012], [0.524, 9.231, 5.711], [6.43, 7.45, 12.033], [5.141, 7.633, 13.985], [0.926, 5.075, 14.474], [8.339, 3.732, 8.658], [0.994, 6.464, 13.713], [3.242, 3.494, 8.844], [4.696, 9.592, 7.401], [5.389, 7.23, 6.631], [7.774, 2.646, 6.282], [4.857, 0.524, 6.699], [4.173, 8.086, 7.308], [9.442, 4.939, 10.793], [3.883, 7.493, 8.802], [3.593, 0.827, 5.716], [9.27, 3.514, 10.041], [7.779, 3.959, 18.887], [9.379, 6.393, 11.467], [1.544, 5.079, 7.67], [6.196, 0.616, 5.801], [6.349, 8.551, 13.237], [2.056, 4.225, 11.107], [10.097, 7.422, 10.416], [0.556, 6.672, 5.943], [9.3, 0.321, 10.111], [2.167, 6.447, 12.528], [10.387, 0.167, 6.069], [2.803, 8.039, 6.448], [2.924, 4.26, 7.439], [8.599, 0.97, 11.493], [10.269, 0.291, 7.679], [4.524, 2.62, 22.197], [7.989, 0.938, 22.696], [5.59, 4.404, 23.685], [0.189, 7.822, 21.432], [1.315, 6.15, 24.661], [4.588, 6.15, 22.21], [4.363, 10.034, 18.622], [1.208, 6.13, 20.823], [2.267, 3.565, 14.903], [4.195, 0.878, 16.824], [3.472, 4.272, 13.299], [7.986, 7.877, 22.681], [9.0, 0.901, 24.439], [7.215, 6.113, 20.925], [9.716, 9.996, 20.595], [5.588, 0.903, 23.692], [7.786, 2.651, 24.786], [2.644, 7.902, 24.623], [6.478, 6.156, 23.066], [6.399, 6.118, 17.655], [2.644, 4.358, 20.877], [1.315, 9.647, 24.665], [3.604, 7.903, 22.784], [6.478, 2.652, 23.067], [1.22, 2.774, 20.86], [7.784, 6.146, 24.782], [9.65, 6.114, 19.97], [2.145, 6.144, 19.013], [1.51, 9.221, 18.969], [2.104, 6.16, 22.774], [9.002, 4.402, 24.426], [5.21, 7.799, 19.657], [6.173, 2.9, 19.192], [2.64, 0.899, 24.612], [10.063, 2.644, 23.723], [7.024, 9.671, 21.052], [6.478, 9.653, 23.07], [8.024, 4.394, 22.648], [2.106, 0.902, 21.037], [7.784, 9.647, 24.792], [10.062, 6.149, 23.726], [10.062, 9.647, 23.734], [5.588, 7.903, 23.693], [0.275, 4.397, 25.499], [3.584, 4.404, 22.763], [3.51, 0.898, 22.768], [6.315, 9.436, 18.981], [8.739, 4.389, 20.674], [3.082, 4.3, 18.581], [5.015, 4.595, 19.52], [9.0, 7.902, 24.435], [8.758, 7.876, 20.722], [2.642, 4.403, 24.611], [2.808, 9.889, 16.376], [8.076, 8.382, 18.98], [2.089, 9.6, 22.834], [7.074, 0.944, 19.033], [1.439, 10.319, 13.686], [3.275, 8.273, 18.81], [4.526, 9.684, 22.243], [0.275, 0.902, 25.508], [8.296, 0.884, 20.692], [9.669, 2.374, 20.464], [1.629, 3.006, 18.938], [0.156, 4.449, 21.44], [1.314, 2.648, 24.659], [0.274, 7.896, 25.506], [6.249, 8.729, 17.084], [1.199, 9.534, 20.878], [2.719, 7.969, 20.868], [6.96, 2.666, 21.051], [2.085, 2.696, 22.824], [8.083, 9.996, 14.993], [0.657, 2.216, 14.669], [6.073, 3.896, 15.251], [9.838, 6.338, 17.07], [0.294, 0.883, 17.446], [2.063, 9.139, 11.015], [3.408, 2.036, 15.363], [6.023, 6.143, 19.478], [4.763, 0.904, 12.939], [2.298, 9.129, 14.85], [2.937, 1.654, 10.337], [4.47, 2.537, 18.108], [9.697, 0.877, 12.736], [3.991, 7.243, 17.25]]}, "run_times": ["melt and quench of 2 cells with the learned potential PET-MAD, 64 runs (158 atoms): 3,193 to 6,081 s each on 4 vCPUs (AMD EPYC).", "r²SCAN relaxation, 125 runs (158 atoms): 126 to 1,366 s each on 16 vCPUs (AMD EPYC, Intel Xeon).", "HSE06 single point, 4 runs (158 atoms): 643 to 978 s each on 16 vCPUs (AMD EPYC, Intel Xeon)."]}